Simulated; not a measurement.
{"formula": "NbClF8", "space_group": "Pcca", "property": "Bader charges", "method": {"name": "r²SCAN+rVV10, with Bader's analysis of the density", "program": "our DFT code", "known_error": "In our tests on over 100 crystals, our DFT code's and VASP's mean charges of an element differed by 0.01 e in the median, and by about 0.3 e at most, in perchlorates, where our DFT code's match a calculation with all the electrons."}, "notes": ["Sites are numbered by element in the order of the structure's list, and are given only where an element's atoms differ by 0.05 e or more.", "A Bader charge is not an oxidation state: in a salt it's usually smaller, and in an alloy it also counts how the atoms share the space.", "Our own script averages the atoms' charges, and gives any maximum of the density on a bond between two like atoms of a non-metal or metalloid to those atoms.", "The remaining notes are on the crystal's structure and ground state.", "In a crystal of molecules, the gap in r²SCAN+rVV10 was typically 35 to 45% narrower than by G₀W₀ in our tests."], "structure": {"cell": {"a": 9.671, "b": 5.774, "c": 10.319}, "sites": [["Nb", "4c", 0, 0.398, 0.25], ["Cl", "4d", 0.25, 0, 0.0337], ["F", "8f", 0.1007, 0.3702, 0.4054], ["F", "8f", 0.1168, 0.1441, 0.1805], ["F", "8f", 0.1206, 0.3806, 0.685], ["F", "8f", 0.1478, 0.1121, 0.9285]], "relaxed_in": "r²SCAN+rVV10", "starting_structure": "a measured one from the Crystallography Open Database"}, "values": {"mean_charges_e": {"Nb": 3.15, "Cl": 1.48, "F": -0.58}, "charges_of_unlike_sites_e": {"F1": -0.65, "F2": -0.65, "F3": -0.63, "F4": -0.39}, "mean_basin_volumes_Å3": {"Nb": 8.6, "Cl": 13.7, "F": 15.1}}, "ground_state": {"method": "r²SCAN+rVV10", "program": "our DFT code", "energy_above_hull_meV_per_atom": 0, "magnetic_order": "none"}, "notes_on_the_results": {"notes": ["The remaining notes are on the crystal's structure and ground state.", "Its volume ends 5% smaller than in the measured structure from which it began. The calculation leaves out thermal and zero-point expansion."]}, "run_times": {"this_property": ["Our DFT code, r²SCAN+rVV10 single point with Bader charges (40 atoms, 72 k-points): 31 s on 16 vCPUs (Intel Xeon)."]}}